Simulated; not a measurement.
{"formula": "LaPd2GeP", "space_group": "I4mm", "property": "electric field gradients and quadrupole couplings", "method": {"name": "r²SCAN", "program": "dft", "known_error": "In our tests on 74 crystals, 83 quadrupole couplings of various elements lay typically 10% from the measured ones, and within 25% four times in five, though small ones can be far off."}, "notes": ["The gradients are for atoms at rest. Vzz is the tensor's principal value of largest size. A coupling is the size of eQVzz/h, for the isotope's tabulated quadrupole moment Q (Stone, IAEA, INDC(NDS)-0833, 2021)."], "caution": "Some of these results are doubtful; see the notes after them.", "values": {"sites": {"La": {"Vzz_1e21_V_per_m2": -1.01, "asymmetry": 0.0, "Vzz_axis": "along c", "isotope": "139La", "quadrupole_coupling_size_MHz": 5.03, "highest_NQR_line_MHz": 1.08}, "Pd": {"Vzz_1e21_V_per_m2": null}, "Ge": {"Vzz_1e21_V_per_m2": 6.35, "asymmetry": 0.0, "isotope": "73Ge", "quadrupole_coupling_size_MHz": 30.1, "highest_NQR_line_MHz": 5.02}, "P": {"Vzz_1e21_V_per_m2": 4.3, "asymmetry": 0.0}}}, "structure": {"cell": {"a": 4.279, "c": 10.121}, "sites": [["La", "2a", 0, 0, 0], ["Pd", "4b", 0, 0.5, 0.244], ["Ge", "2a", 0, 0, 0.3784], ["P", "2a", 0, 0, 0.6157]], "relaxed_in": "r²SCAN", "starting_structure": "a calculated one from the Open Quantum Materials Database"}, "ground_state": {"method": "r²SCAN", "program": "dft", "energy_above_hull_meV_per_atom": 42, "magnetic_order": "none"}, "notes_on_the_results": {"notes": ["In 10²¹ V/m², Vzz comes out as −2.32 (asymmetry 0.22) at Pd. That isn't given as a value, since it's what is left of large parts that cancel, on which our codes have disagreed.", "At Ge and P, a coarser mesh of k-points may change the gradient by up to a quarter, or by 0.04 × 10²¹ V/m² where it is small."]}, "run_times": {"this_property": ["r²SCAN single point with electric field gradients, 2 runs (5 atoms): 30 s (2,025 k-points) and 52 s (4,608 k-points) on 4 vCPUs (AMD EPYC)."]}}